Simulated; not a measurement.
{"formula": "KMnP4O12", "space_group": "C2/m", "property": "relaxed structure and formation energy", "method": {"name": "r²SCAN+U (U = 1.7 eV on Mn)", "program": "dft", "known_error": "On oxides and halides with a U in our tests, it missed measured formation enthalpies by 0.03 eV per atom and volumes by 1% on average. Its competing phases and elements may have used any of our builds. Put on one zero, their energies agreed within 0.13 meV per atom in nine of ten, but about one magnetic run in fifty ended in another state."}, "notes": ["A learned potential took the relaxation's first steps, and DFT finished it. No distortion of lower symmetry was looked for, except any that an order of spins or orbitals brings, so the crystal may be unstable against one.", "The hull is built from a list of measured and predicted phases of these elements, in the same method. Most of those were relaxed by a learned potential and then loosely by DFT, which in a few left the potential's cell as it was.", "The energies of the metals with a U, and of O₂, F₂ and Cl₂, each have a shift that is fitted to measured formation enthalpies.", "A label such as P1 counts that element's sites, in the structure's order.", "The formation energy is relative to bcc K, Mn's fitted energy, black P (measured enthalpies usually start from red P or else from white P, which lies higher) and O₂'s fitted energy.", "Our list of phases has no other structure of this formula, so none was compared.", "Its gap is called direct or indirect in the zone of the magnetic cell, which is twice as large as the crystal's primitive cell and folds its bands.", "In our tests on oxides, the gap in r²SCAN with a U missed measured ones by 0.5 eV on average, and was about as often too wide as too narrow.", "r²SCAN+U can choose the wrong magnetic order, or give one to a crystal that really has none."], "caution": "Some of these results are doubtful; see the notes after them.", "structure": {"cell": {"a": 16.598, "b": 12.298, "c": 5.267, "beta": 101.58}, "sites": [["K", "4i", 0.0964, 0, 0.7293], ["Mn", "4e", 0.25, 0.25, 0], ["P", "8j", 0.0763, 0.2211, 0.1735], ["P", "8j", 0.1875, 0.3807, 0.4854], ["O", "4g", 0, 0.2843, 0], ["O", "4i", 0.3481, 0, 0.5778], ["O", "8j", 0.0499, 0.1224, 0.2896], ["O", "8j", 0.106, 0.3132, 0.3858], ["O", "8j", 0.14, 0.2075, 0.0058], ["O", "8j", 0.2093, 0.3714, 0.7757], ["O", "8j", 0.2476, 0.1447, 0.6639]], "relaxed_in": "r²SCAN+U (U = 1.7 eV on Mn)", "before_relaxation": {"source": "a calculated one from the Materials Cloud three-dimensional crystals database, as copied in the data set Massive Atomic Diversity", "space_group": "C2/m", "cell": {"a": 16.563, "b": 12.281, "c": 5.271, "beta": 101.26}, "sites": [["K", "4i", 0.0972, 0, 0.7252], ["Mn", "4e", 0.25, 0.25, 0], ["P", "8j", 0.076, 0.2204, 0.1745], ["P", "8j", 0.1876, 0.3799, 0.4882], ["O", "4g", 0, 0.2855, 0], ["O", "4i", 0.349, 0, 0.5738], ["O", "8j", 0.0484, 0.1205, 0.2888], ["O", "8j", 0.105, 0.3125, 0.39], ["O", "8j", 0.1411, 0.2068, 0.0074], ["O", "8j", 0.2094, 0.3706, 0.7805], ["O", "8j", 0.2469, 0.1452, 0.6639]]}}, "values": {"formation_energy_eV_per_atom": -2.409, "energy_above_hull_meV_per_atom": 0, "band_gap_eV": 1.97, "gap_is_direct": true, "least_direct_gap_eV": 1.97, "density_g_per_cm3": 2.59, "volume_Å3_per_atom": 14.63, "magnetic_order": "antiferromagnetic", "kind_of_order_is_decided_in_this_method": true, "net_moment_μB_per_formula_unit": 0.0, "dimensions_of_bonding": 3, "is_polar": false, "nearest_neighbours_Å": {"P–O": 1.46, "Mn–O": 1.9, "K–O": 2.74}, "neighbours": {"K": "10 O (8 at 2.74 to 3.15 and 2 at 3.53 Å) [2 more O at 4.04 Å]", "Mn": "6 O (2 at 1.90, 2 at 1.94 and 2 at 2.19 Å) [MnO₆ octahedron, uneven bonds]", "P1 and P2": "4 O at 1.46 to 1.61 Å", "O1, O2 and O4": "2 P at 1.58 to 1.61 Å (122 to 136° apart)", "O3": "1 P at 1.46 Å and 3 K (1 at 2.74, 1 at 2.84 and 1 at 3.53 Å)", "O5": "1 P at 1.52 Å, 1 Mn at 1.90 Å (P–O–Mn 140°) and 1 K at 2.96 Å", "O6": "1 P at 1.50 Å and 1 Mn at 1.94 Å (P–O–Mn 131°)", "O7": "1 P at 1.49 Å, 1 Mn at 2.19 Å (P–O–Mn 131°) and 1 K at 3.15 Å"}, "shortest_distances_of_other_pairs_Å": {"K–K": 3.6, "K–P": 3.65}, "lowest_mixture_of_other_formulas": [{"formula": "MnP3O9", "space_group": "Pccn", "share_of_atoms": 0.722, "formation_energy_eV_per_atom": -2.347, "structure_is_from": "the Materials Project"}, {"formula": "KPO3", "space_group": "P2_1/c", "share_of_atoms": 0.278, "formation_energy_eV_per_atom": -2.539, "structure_is_from": "the Materials Project"}], "energy_above_that_mixture_meV_per_atom": -9}, "notes_on_the_results": {"notes": ["Its formula gives only the ratio of its atoms. Judged by their distances, some form P8O24 groups.", "In a separate calculation of its elastic constants at 0 K, a strain lowered the structure's energy, so it came out mechanically unstable. These values are for it undistorted.", "Through its 6 O, Mn shares corners with 6 P. Through its 4 O, P1 shares corners with 1 Mn and 2 P (P–O–P 122 to 136°). Through its 4 O, P2 shares corners with 2 Mn and 2 P (P–O–P 134 to 136°). That count leaves out K.", "The relaxed crystal is itself among the listed phases, one built by analogy with a form of KAlP₄O₁₂.", "Occupations of the d shells' natural orbitals, out of 1 for each spin, with U = 1.7 eV on Mn: Mn, majority 1.00 × 2, 0.99, 0.98, 0.40 and minority 0.23, 0.13, 0.09, 0.05 × 2.", "The electrons with a U may settle in several states, and this is the lowest that a search found in this cell."]}, "run_times": {"relaxation_and_ground_state": ["The learned potential PET-OMat, first guess at the structure, which DFT may not use (36 atoms): 14 s on 4 vCPUs (AMD EPYC).", "r²SCAN+U single point, 19 runs (spin-polarised): from 9 s (36 atoms, 24 k-points, light settings) to 56 s (72 atoms, 45 k-points) on 16 vCPUs (AMD EPYC), summing to 6.8 min.", "r²SCAN+U search for the lowest filling of the orbitals (36 atoms, 9 k-points, spin-polarised, light settings): 69 s on 4 vCPUs (AMD EPYC).", "r²SCAN+U search for the lowest filling of the orbitals (72 atoms, 4 k-points, spin-polarised, light settings): 38 s on 16 vCPUs (AMD EPYC).", "r²SCAN+U relaxation (36 atoms, 24 k-points, spin-polarised, 7 steps): 37 s on 16 vCPUs (AMD EPYC).", "r²SCAN+U single point with band energies, 2 runs (72 atoms, 45 k-points, spin-polarised): 99 s (bands at 22 k-points) and 2.6 min (bands at 33 k-points) on 16 vCPUs (AMD EPYC).", "Together these used 3.4 vCPU-hours."]}}